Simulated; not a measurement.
{"formula": "Ni12Al3As", "space_group": "P4/mmm", "property": "magnetic ground state among collinear orders", "method": {"name": "r²SCAN", "program": "dft", "known_error": "On metals of V to Ni other than oxides and halides in our tests, it told rightly whether a magnet has a net moment or is an antiferromagnet in 82 of 96, made strong magnets' net moments 14% too large on average, and gave moments to 13 of 22 that have no magnetic order. Its competing phases and elements may have used any of our builds. Put on one zero, their energies agreed within 0.13 meV per atom in nine of ten, but about one magnetic run in fifty ended in another state."}, "notes": ["The moments are spins alone, and a site's is that within a sphere whose radius is about 0.4 of its atom's shortest bond.", "A label such as Ni1 counts that element's sites, in the structure's order.", "Plain r²SCAN's moments in the antiferromagnetic metals that we tested were about right where the measured ones are large, but 1 to 2 μB too high where those are about 2 μB or less. Plain r²SCAN also gives moments, small or large, to many metals that have no magnetic order."], "caution": "Some of these results are doubtful; see the notes after them.", "structure": {"cell": {"a": 3.523, "c": 14.185}, "sites": [["Ni", "1a", 0, 0, 0], ["Ni", "1b", 0, 0, 0.5], ["Ni", "2g", 0, 0, 0.2501], ["Ni", "4i", 0, 0.5, 0.1243], ["Ni", "4i", 0, 0.5, 0.3741], ["Al", "1c", 0.5, 0.5, 0], ["Al", "2h", 0.5, 0.5, 0.2473], ["As", "1d", 0.5, 0.5, 0.5]], "relaxed_in": "r²SCAN", "starting_structure": "a calculated one from the Alexandria database"}, "values": {"magnetic_order": "antiferromagnetic", "kind_of_order_is_decided_in_this_method": false, "net_moment_μB_per_formula_unit": 0.0, "site_moments_μB": {"Ni1": [0.37, -0.37], "Ni3": [0.35, -0.35], "Ni4": [0.36, -0.36], "Ni5": [0.28, -0.28], "Al1": [0.04, -0.04]}, "list_of_orders": [{"order": "the ground state's order (spins opposed in all of the Ni5–Ni5 pairs at 3.57 Å)", "energy_meV_per_magnetic_atom": -2.1}, {"order": "parallel spins", "energy_meV_per_magnetic_atom": 0}, {"order": "no moments", "energy_meV_per_magnetic_atom": 17.0}]}, "ground_state": {"method": "r²SCAN", "program": "dft", "energy_above_hull_meV_per_atom": 13}, "notes_on_the_results": {"notes": ["By their coarse meshes of k-points, the list's energies can be several meV off.", "The magnetic order is undecided, since the lowest states are too close to rank with confidence. One of them has a net moment of 2.6 μB per formula unit, and the values are for another. Spins are parallel out to 3.55 Å, and opposed in all of the Ni5–Ni5 pairs at 3.57 Å and in none of the Ni3–Ni5 pairs at 4.31 Å. DFT often gives a metal weak moments that the real one lacks, so this one's may not be real.", "This is the lowest state found from nine collinear starts. The list's distances and energies, per magnetic atom, are from rougher runs with fewer k-points, on the structure relaxed from parallel spins. With the full k-points, and relaxed only where that promised a gain, this state lies 2.0 meV per magnetic atom below parallel spins. Relaxing this order promised next to no gain, so its structure is the one to which the parallel start relaxed. The atoms that count as magnetic here are 11/12 of the Ni."]}}